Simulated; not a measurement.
{"formula": "Mg2Pt3O8", "space_group": "C2/m", "property": "doping limits", "method": {"name": "r²SCAN supercells of the charged native defects, at one k-point, corrected for their size, and set against HSE06's band edges", "program": "VASP 6.6.1, with our DFT code for the band edges and the permittivity, and pydefect 0.10.1 for the correction", "known_error": "Where two crystals' limits differed by 0.75 eV or more, the one with the lower value had reached the higher measured carrier density in 26 of 26 p-type pairs, mostly against three oxides, and 36 of 47 n-type ones, and in wide gaps the limits can be too hopeful by 0.7 eV or more."}, "notes": ["The limits are from vacancies of Mg, Pt and O; interstitial Mg, Pt and O; the antisites O on Mg, O on Pt, Mg on O, Pt on O, Pt on Mg and Mg on Pt. Net charges are in brackets, with any spin. With its electrons paired, each is taken at its usual charges, or, if it has none, at growing charges of both signs, up to one that is too great for it, and beyond 4 only as far as its ions' full charges lead. Unpaired electrons are tried where one of those states has a level for them. A listed state needn't be the defect's stable one anywhere in the gap, and at a high charge may include carriers that the host traps beside it. The supercell has 78 atoms, and its images lie 9.6 Å apart. There, at one mean-value k-point, away from Γ, VASP relaxed 119 defect structures with PBEsol, and then, with r²SCAN, each defect's best at each charge that it held. A relaxation stops, often at its first step in the second functional, once it is predicted to gain under 4 meV more in the first or 8 meV in the second, and that gain is counted. One that runs out of steps may have up to 50 meV left. The size correction (after Kumagai and Oba) uses a static permittivity of 7.3 to 10.3 by axis.", "A limit is the Fermi level at which the first of these native defects costs nothing, and says nothing of whether a dopant dissolves or is shallow.", "The remaining notes are on the crystal's structure and ground state.", "In our tests on compounds of Rh, Ir, Pd, Pt or Au with oxygen or a halogen, the gap in r²SCAN was typically 30 to 50% narrower than HSE06's, which may itself be too wide."], "structure": {"cell": {"a": 9.634, "b": 6.03, "c": 5.297, "beta": 100.75}, "sites": [["Mg", "4i", 0.2976, 0, 0.9202], ["Pt", "2a", 0, 0, 0], ["Pt", "4h", 0, 0.2516, 0.5], ["O", "4i", 0.1046, 0, 0.3645], ["O", "4i", 0.3961, 0, 0.6274], ["O", "8j", 0.1224, 0.2276, 0.8574]], "relaxed_in": "r²SCAN", "starting_structure": "a calculated one from the Alexandria database"}, "values": {"host_band_gap_eV": 3.04, "p_type_limit_above_valence_band_eV": -0.35, "n_type_limit_below_conduction_band_eV": 1.36, "growth_for_these_limits": "the one that needs the least gas"}, "ground_state": {"method": "r²SCAN", "program": "our DFT code", "energy_above_hull_meV_per_atom": 35, "magnetic_order": "none"}, "notes_on_the_results": {"notes": ["Aligned by the mean electrostatic potential, HSE06's valence-band top lies 0.91 eV below r²SCAN's, and its conduction-band bottom 0.44 eV above r²SCAN's, whose gap is 1.69 eV with the supercell's settings. These values leave out spin–orbit coupling, which widens the ground state's gap by 0.04 eV. In compounds of Pt, HSE06's gap may err either way, and the limits with it, which we haven't checked. The chemical potentials are bounded by the crystal's competing phases, calculated in our DFT code with r²SCAN at 0 K, and by O₂ at 1000 K and 1 bar, with free energies from CODATA and the NIST-JANAF tables. Any lower form of its own formula is ignored. These energies put the crystal 35 meV per atom above its competing phases of other formulas, so it is taken as level with them, which narrows the chemical potentials' range or fixes them.", "p-type limit: −0.35 eV, counted from the valence-band top into the gap, and so inside the band. Only with the Fermi level there would Pt on Mg (2+) cost nothing. In a gap this wide, the error in that edge leaves it open whether p-type doping is hindered. This is with chemical potentials, counted from the elements at 0 K, of −5.71 eV for Mg, −1.11 eV for Pt and −0.38 eV for O, in equilibrium with solid PtO₂ from the Materials Project, solid Mg₂PtO₄ (structure by analogy) and solid MgPt₃O₆ from the Materials Project. By these energies the crystal can't form from O₂ at 1000 K and 1 bar (−1.10 eV for O), so the growth that needs the least of that gas is taken, whether or not it is the best. For p-type doping it is usually the worst. The limit depends on how stable solid Mg₂PtO₄ really is, for which only a predicted structure was used.", "In that growth, with the Fermi level at the valence-band top, the formation energies, in the order in which the donors would pin it, are 0.69 eV for Pt on Mg (2+), 0.92 eV for interstitial Mg (2+), 0.88 eV for Pt on Mg (+, spin 1/2), 2.99 eV for Mg on O (2+), 3.05 eV for interstitial Pt (2+), 2.30 eV for interstitial Mg (+, spin 1/2), 4.70 eV for Pt on O (2+), 4.34 eV for Mg on O (+, spin 1/2), 4.40 eV for interstitial Pt (+, spin 1/2) and 5.60 eV for Pt on O (+, spin 1/2). Pt on Mg (2+) has 5 O at 2.05 to 2.19 Å, where Mg had 5 O at 1.96 to 2.15 Å.", "n-type limit: 1.36 eV, counted from the conduction-band bottom into the gap. With the Fermi level there, Mg on Pt (2−) costs nothing. This is in the same growth. The limit depends on how stable solid Mg₂PtO₄ really is, for which only a predicted structure was used.", "In that growth, with the Fermi level at the conduction-band bottom, the formation energies, in the order in which the acceptors would pin it, are −2.72 eV for Mg on Pt (2−), −1.61 eV for the Mg vacancy (2−), −1.82 eV for the Pt vacancy (3−, spin 1/2), −1.74 eV for the Pt vacancy (4−), −0.32 eV for Mg on Pt (−, spin 1/2), −0.17 eV for the Mg vacancy (−, spin 1/2), −0.37 eV for O on Pt (3−, spin 1/2), −0.44 eV for O on Pt (4−), −0.20 eV for O on Pt (5−, spin 1/2), 0.15 eV for O on Pt (6−), 0.41 eV for O on Mg (4−), 0.77 eV for Pt on O (4−), 0.50 eV for O on Pt (2−, spin 1), 1.22 eV for Pt on O (3−, spin 1/2), 1.13 eV for O on Mg (2−), 2.93 eV for Mg on O (5−, spin 1/2), 2.71 eV for Mg on O (4−), 1.63 eV for Pt on O (2−), 2.97 eV for Mg on O (3−, spin 1/2), 2.07 eV for interstitial O (2−), 3.80 eV for Mg on O (2−, spin 1), 1.90 eV for O on Pt (−, spin 3/2), 2.02 eV for interstitial O (−, spin 1/2), 2.47 eV for Pt on O (−, spin 1/2), 2.58 eV for O on Mg (−, spin 1/2) and 4.68 eV for Mg on O (−, spin 1/2). Where a defect costs more at a greater charge, by these energies it never takes that charge with the Fermi level in the gap. Mg on Pt (2−) has 6 O at 2.01 to 2.14 Å, where Pt had 6 O at 2.00 to 2.04 Å.", "The O vacancy (2+), the O vacancy (+), interstitial Pt (4+), interstitial Pt (3+), O on Mg (2+), O on Mg (+), O on Pt (2+), O on Pt (+), Mg on O (4+), Mg on O (3+), Pt on O (4+) and Pt on O (3+) are left out, since each doesn't hold that charge here, and takes electrons from the valence band or from distant atoms. O on Mg (3−) is left out, since it doesn't hold that charge here, and gives electrons to the conduction band or to distant atoms. Whether a defect holds a charge was tested only in PBEsol or r²SCAN, so a state that is left out might be held with the Fermi level between r²SCAN's band edge and HSE06's. The p-type limit lies beyond r²SCAN's own band edge, so such a state could pin the Fermi level sooner. A hole or an electron in a wide orbital that is made of a band's own states is taken to move with that band's edge from r²SCAN to HSE06. The formation energies above include that change, which is 0.91 eV for Mg on Pt (−, spin 1/2).", "The remaining notes are on the crystal's structure and ground state.", "Another structure of this formula, one built by analogy with a form of Ca₂Pt₃O₈, in space group R-3m, lies 8 meV per atom below the crystal."]}, "run_times": {"this_property": ["Our DFT code, r²SCAN single point (13 atoms, 72 k-points): 11 s on 4 vCPUs (Intel Xeon).", "Our DFT code, HSE06 single point with band energies (13 atoms, 75 k-points, bands at 6 k-points): 98 s on 16 vCPUs (Intel Xeon).", "Our DFT code, r²SCAN single point with band energies (13 atoms, 135 k-points, bands at 4 k-points): 14 s on 4 vCPUs (Intel Xeon).", "Our DFT code, r²SCAN DFPT Γ-point phonons, permittivity and Born charges with their ground state (13 atoms, 5×5×5 k-mesh, further k-points of its own for the field's response): 51 s on 16 vCPUs (AMD EPYC).", "pydefect, finite-size charge corrections, 158 runs: 2 to 4 s each on 4 vCPUs, summing to 5.8 min.", "Its runs, timed or not, include those on the perfect crystal, and any on an element, but not those behind its hull of competing phases."]}}